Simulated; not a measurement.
{"formula": "Sr2SnGeSe4", "space_group": "P2/m", "property": "phonon spectrum", "method": {"name": "harmonic phonons by finite displacements in r²SCAN+rVV10", "program": "Our DFT code for the forces and phonopy 4.13 for the interpolation, with our own scripts for the force constants and sums", "known_error": "In our tests of r²SCAN, 11 of 136 crystals with a measured structure had an imaginary mode, and in 7 crystals whose lowest mode was at 20i to 73i cm⁻¹, VASP's lay within 9 cm⁻¹ of it."}, "notes": ["The force constants are from frozen waves at 8 distinct wavevectors, on a superlattice that is at least 8 Å across.", "The LO–TO splitting is from Born charges and ε∞ found by perturbation theory in our DFT code with r²SCAN.", "The optical frequencies at Γ are without the shift of the longitudinal modes.", "The zone's boundary is listed only where a wave doubles the cell.", "The dispersion's lines are in the reciprocal axes of the conventional cell, and run from Γ up to the wave that doubles the primitive cell. A point with * is interpolated, which is least sure for the lowest branches, and can make a real mode imaginary. At ζ = 0 the longitudinal modes have their shift for that direction. On a superlattice under 10 Å across, a low mode with * can be off by half or more, as one was in our test of HfVGe.", "A negative frequency is an imaginary one.", "Wavevectors q are in the reciprocal axes of the conventional cell.", "The values leave out spin–orbit coupling.", "The remaining notes are on the crystal's structure and ground state.", "The gap in r²SCAN+rVV10 is typically 20 to 30% too narrow, by our tests."], "caution": "Some of these results are doubtful; see the notes after them.", "values": {"has_imaginary_modes": true, "most_imaginary_frequency_cm-1": -73, "most_imaginary_at": "q = (0, 1/2, 0)", "highest_frequency_cm-1": 200, "optical_frequencies_at_gamma_cm-1": [-66, -52, 32, 56, 62, 62, 92, 108, 112, 112, 115, 120, 133, 134, 137, 141, 145, 146, 158, 160, 168], "highest_longitudinal_frequency_at_gamma_cm-1": 200, "frequencies_at_zone_boundary_cm-1": {"q = (0, 1/2, 0)": [-73, 32, 43, 64, 71, 72, 76, 78, 82, 90, 92, 109, 109, 118, 122, 129, 132, 138, 139, 142, 146, 149, 160, 161], "q = (1/2, 0, 1/2)": [-69, 41, 43, 43, 47, 54, 55, 63, 71, 84, 97, 112, 114, 120, 126, 133, 135, 141, 142, 144, 154, 155, 161, 164], "q = (1/2, 1/2, 1/2)": [-69, -49, -23, 45, 58, 60, 61, 63, 90, 95, 106, 108, 112, 114, 124, 129, 132, 137, 141, 145, 145, 154, 168, 168], "q = (0, 1/2, 1/2)": [-59, 52, 57, 58, 63, 72, 86, 88, 89, 98, 99, 101, 104, 104, 115, 115, 125, 132, 133, 147, 150, 159, 167, 168], "q = (0, 0, 1/2)": [-59, -40, 45, 48, 67, 69, 81, 82, 82, 84, 89, 95, 104, 109, 110, 115, 131, 133, 136, 152, 154, 165, 183, 196], "q = (1/2, 0, 0)": [-57, 34, 46, 51, 71, 73, 73, 81, 85, 89, 89, 95, 99, 108, 112, 116, 131, 134, 143, 147, 155, 163, 185, 193], "q = (1/2, 1/2, 0)": [-57, -24, -18, 57, 75, 82, 82, 86, 90, 90, 101, 107, 108, 111, 112, 112, 130, 134, 141, 142, 143, 159, 167, 168]}, "dispersion_cm-1": {"(ζ, 0, 0)": {"ζ = 0": [-66, -43, 0, 0, 0, 56, 60, 62, 81, 93, 108, 112, 115, 120, 120, 133, 134, 141, 145, 146, 158, 160, 166, 197], "ζ = 1/8*": [-65, -39, 16, 17, 23, 56, 64, 64, 82, 93, 103, 107, 119, 122, 123, 129, 130, 136, 147, 148, 151, 161, 171, 197], "ζ = 1/4*": [-62, -25, 32, 33, 45, 58, 69, 73, 83, 93, 95, 98, 119, 120, 123, 125, 128, 130, 142, 151, 152, 162, 178, 196], "ζ = 3/8*": [-59, 23, 43, 45, 63, 66, 74, 78, 84, 89, 92, 95, 108, 112, 114, 122, 130, 135, 136, 152, 154, 162, 183, 194], "ζ = 1/2": [-57, 34, 46, 51, 71, 73, 73, 81, 85, 89, 89, 95, 99, 108, 112, 116, 131, 134, 143, 147, 155, 163, 185, 193]}, "(0, ζ, 0)": {"ζ = 0": [-52, -30, 0, 0, 0, 32, 59, 62, 86, 92, 108, 112, 112, 115, 132, 133, 134, 137, 141, 146, 158, 160, 168, 196], "ζ = 1/8*": [-49, 15, 17, 21, 40, 42, 60, 72, 88, 89, 102, 108, 114, 120, 126, 130, 134, 137, 140, 146, 154, 155, 164, 194], "ζ = 1/4*": [-39, -33, 39, 52, 56, 61, 76, 83, 89, 98, 100, 106, 107, 119, 123, 123, 130, 131, 137, 144, 149, 150, 156, 188], "ζ = 3/8*": [-63, -17, 48, 58, 71, 72, 77, 82, 87, 92, 104, 106, 108, 118, 122, 126, 128, 131, 132, 143, 149, 150, 151, 176], "ζ = 1/2": [-73, 32, 43, 64, 71, 72, 76, 78, 82, 90, 92, 109, 109, 118, 122, 129, 132, 138, 139, 142, 146, 149, 160, 161]}, "(0, 0, ζ)": {"ζ = 0": [-66, -49, 0, 0, 0, 33, 56, 62, 62, 92, 108, 112, 113, 120, 130, 133, 134, 139, 141, 145, 158, 159, 168, 200], "ζ = 1/8*": [-65, -47, 17, 18, 24, 38, 56, 64, 64, 93, 103, 107, 118, 123, 128, 129, 130, 138, 140, 147, 150, 167, 169, 199], "ζ = 1/4*": [-62, -43, 31, 33, 47, 50, 58, 69, 70, 95, 97, 99, 120, 121, 122, 125, 128, 128, 140, 151, 151, 166, 176, 198], "ζ = 3/8*": [-60, -41, 41, 44, 61, 62, 70, 77, 79, 89, 89, 101, 110, 113, 114, 118, 130, 131, 138, 152, 153, 165, 181, 197], "ζ = 1/2": [-59, -40, 45, 48, 67, 69, 81, 82, 82, 84, 89, 95, 104, 109, 110, 115, 131, 133, 136, 152, 154, 165, 183, 196]}}, "density_of_states": {"bin_width_cm-1": 10, "percent_of_modes": [0, 1, 1, 2, 3, 4, 7, 6, 6, 7, 7, 8, 10, 8, 6, 7, 4, 2, 1, 1], "percent_imaginary": 7.6}, "mean_frequency_cm-1": null, "zero_point_energy_meV_per_atom": null, "vibrational_entropy_J_per_K_mol_atoms": null, "isochoric_heat_capacity_J_per_K_mol_atoms": null}, "structure": {"cell": {"a": 7.417, "b": 4.279, "c": 7.427, "beta": 109.4}, "sites": [["Sr", "1a", 0, 0, 0], ["Sr", "1e", 0.5, 0.5, 0], ["Sn", "1f", 0, 0.5, 0.5], ["Ge", "1g", 0.5, 0, 0.5], ["Se", "2m", 0.2542, 0, 0.7387], ["Se", "2n", 0.2633, 0.5, 0.267]], "relaxed_in": "r²SCAN+rVV10", "starting_structure": "a calculated one from the Alexandria database"}, "ground_state": {"method": "r²SCAN+rVV10", "program": "our DFT code", "energy_above_hull_meV_per_atom": 126, "magnetic_order": "none"}, "notes_on_the_results": {"notes": ["There are imaginary modes at 8 of the 8 wavevectors that were calculated. The lowest calculated mode is 73i cm⁻¹ at q = (0, 1/2, 0). It has 67% of its kinetic energy on Ge and 30% on Se. Ge moves furthest. So the crystal would distort at 0 K, unless zero-point motion prevents it. Heat can make such a structure stable, which harmonic phonons can't show.", "The sums over the modes don't count as values, since they need every mode to be real. With every imaginary mode, which is 7.6% of all, taken as a real one of the same size, the sums over the zone give a mean frequency of 104 cm⁻¹, a zero-point energy of 19.3 meV per atom, and at 298 K an entropy of 45.4 and a heat capacity of 24.4 J/(K·mol of atoms)."]}, "run_times": {"this_property": ["Our DFT code, r²SCAN+rVV10 single point (8 atoms, 128 k-points): 26 s on 4 vCPUs (Intel Xeon).", "Our DFT code, r²SCAN+rVV10 single point, 77 runs: from 5 s (8 atoms, 128 k-points) to 36 s (16 atoms, 64 k-points) on 16 vCPUs, summing to 22 min.", "Our DFT code, r²SCAN DFPT permittivity and Born charges with their ground state (8 atoms, 120 k-points, 539-point k-mesh for the density and further k-points of its own for the field's response): 2.5 min on 16 vCPUs (Intel Xeon).", "phonopy, phonon spectrum and thermal properties from given force constants (8 atoms): 2 s on 4 vCPUs (AMD EPYC).", "phonopy, phonon density of states from given force constants (8 atoms): 1 s on 4 vCPUs (AMD EPYC).", "phonopy, phonon dispersion from given force constants (8 atoms): 1 s on 4 vCPUs (AMD EPYC).", "Together these used 6.5 vCPU-hours."]}}